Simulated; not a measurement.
{"material": "amorphous SiO₂/largely crystalline HfO₂ with an oxide layer of 75% Ge and 25% Ca", "family": "dipole layers between amorphous silica and largely crystalline hafnia", "design": {"dopant": "Ge", "codopant": "Ca", "share": 25}, "added_cations_1e14_per_cm2": {"Ca": 1.81, "Ge": 5.44}, "method": "Learned potentials made this structure. NEP89 quenched the two films, and PET-MAD relaxed them, and then, with every mass set to 25 u, melted the middle of the stack at 5000 K, held it at 3200 K for 4.5 ps, cooled it to 1400 K in 9 ps and then to 100 K, and relaxed it. r²SCAN at 500 eV (PAW, Γ point, dipole correction) then relaxed it for up to 12 steps, towards 0.12 eV/Å. Atoms tagged 0 stayed where the potentials put them, and those tagged 2 moved as one body. The undoped stacks' and crystalline oxides' values were calculated beforehand in the DFT code, with the same PAW files. A threshold shift is the vacuum step of a blank, which is the same stack with a layer of HfO₂, less this stack's.", "check_against_measurements": "This method missed its check: for six elements, differences between mean shifts were 0.32 V off, where 0.25 was allowed and predicting no change gives 0.44. That supports a large change's direction, and not its size. The other quantities are unchecked. No measured shift was compared for Ca. No measured shift was compared for Ge.", "limits": "There is no silicon channel, gate metal or fixed charge, and the layer was put at the interface by hand. The potentials have no explicit long-range electrostatics. PET-MAD's energies favour large dipoles more than r²SCAN's do, so it probably exaggerates differences between layers. The slab's free faces can set its gap. The melt's height is fixed by an assumed volume for each oxide, which the added thickness mostly repeats.", "note": "This is one small glass. Its step scatters from glass to glass by 0.6 to 1.2 V, depending on the layer, so only the mean of many is a prediction. A state's shares are as the DFT code divides it among the atoms, and another division would give other shares.", "zero_of_the_shifts": "The blank only adds HfO₂ to HfO₂, which should shift nothing, yet its vacuum step lies 0.26 ± 0.05 V from that of the stack with no layer, for an unknown cause. So the zero of these shifts is unsure by about that much, and those from the blank were mostly more negative than the measured ones. This layer's mean shift is negative from the blank and positive from the stack with no layer, so the calculation doesn't show which way it moves a threshold.", "threshold_shift_of_all_cells_V": {"mean": -0.26, "standard_error": 0.087, "cells": 128, "mean_from_the_stack_with_no_layer": 0.005}, "r2SCAN": {"vacuum_step_hafnia_less_silica_eV": -1.665, "slab_gap_eV": 3.56, "highest_filled_state_shares": {"O": 0.94, "Si": 0.04, "Hf": 0.0, "Ca": 0.01, "Ge": 0.0}, "lowest_empty_state_shares": {"O": 0.48, "Si": 0.01, "Hf": 0.4, "Ca": 0.01, "Ge": 0.1}, "threshold_shift_V": 0.039, "largest_force_left_eV_per_angstrom": 0.116, "dopants": {"Ca": {"effective_coordination_number": 4.55, "oxygen_bond_angstrom": 2.285, "share_of_its_oxygens_on_Si": 0.6, "share_of_its_oxygens_on_Hf": 0.3}, "Ge": {"effective_coordination_number": 4.08, "oxygen_bond_angstrom": 1.765, "share_of_its_oxygens_on_Si": 0.18, "share_of_its_oxygens_on_Hf": 0.73}}, "Si_O_Si_bridges": 45, "oxygens_on_one_Si": 6, "O_O_bonds": 0}, "structure_from_the_learned_potentials": {"cell_angstrom": [10.5, 10.5, 29.0], "elements": "O Si O O O O O O O O O O O Si Si Si O O Si Si O O O O Si Si O Si Si O Si O Si O O O O Si O Si Si O O O Si O O O O O Si O O O O O O O Si O Si O Si O O Si Si Si Si O O O O Hf O O O Hf O O O Hf O O Hf O O Hf Hf O O Hf O O O O Hf O O O O Hf Hf O Hf O Hf Hf O Hf O O O Hf O O Hf O O Hf O O O Hf Hf O Hf O O O O Hf Hf O O Hf O O O O O Hf O O O O Ca O Ge O O O Ge O O O O Ca O Ge O O Ge Ge O Ge", "tags": "1001100011101111001100100000111001101100011111010110100111100001110011001211212221112211222111111221212222212112122211212211211122122112211122211111111111111111111111", "positions_angstrom": [[7.107, 8.857, 11.882], [8.002, 7.991, 6.073], [7.133, 3.147, 7.444], [7.985, 6.48, 9.439], [0.94, 6.499, 10.591], [8.863, 3.274, 5.536], [6.727, 7.056, 5.686], [1.797, 2.548, 8.523], [10.066, 4.907, 12.242], [4.619, 3.74, 12.049], [9.767, 9.549, 12.16], [3.029, 1.208, 6.609], [10.065, 0.583, 14.885], [5.784, 9.812, 11.958], [0.628, 1.43, 14.002], [3.345, 4.755, 12.318], [7.755, 9.486, 5.411], [6.931, 1.698, 5.187], [6.06, 4.413, 11.883], [0.113, 6.459, 12.049], [6.109, 5.636, 7.819], [7.339, 0.576, 7.547], [0.175, 3.084, 10.542], [2.779, 5.827, 8.425], [5.842, 5.8, 6.232], [6.678, 1.872, 8.314], [9.803, 2.257, 7.992], [6.895, 0.259, 5.989], [4.373, 8.758, 9.444], [1.877, 1.847, 14.912], [0.475, 3.607, 12.054], [10.271, 7.116, 8.204], [10.006, 3.238, 6.673], [2.958, 8.046, 9.777], [7.252, 3.275, 11.961], [5.298, 10.439, 5.991], [6.102, 5.201, 10.483], [7.416, 1.777, 11.375], [10.113, 4.796, 7.119], [2.876, 5.554, 6.825], [8.895, 7.682, 8.862], [7.148, 1.915, 9.812], [8.93, 1.348, 11.661], [4.885, 9.724, 10.634], [8.655, 8.567, 11.529], [0.977, 0.796, 12.543], [8.03, 8.326, 7.658], [3.351, 5.698, 10.978], [1.516, 6.285, 6.24], [5.411, 7.259, 18.199], [10.274, 0.423, 11.498], [4.183, 9.732, 8.157], [6.352, 0.822, 12.086], [0.881, 2.665, 6.024], [4.234, 6.1, 6.101], [8.969, 8.837, 9.955], [3.489, 5.529, 13.674], [4.784, 9.532, 13.198], [2.448, 6.5, 9.919], [3.01, 3.944, 6.631], [10.464, 6.344, 6.78], [6.355, 4.455, 5.417], [4.367, 0.51, 7.194], [10.418, 2.811, 13.436], [0.302, 0.638, 9.962], [6.391, 6.238, 9.283], [2.219, 2.569, 6.943], [7.271, 3.165, 5.831], [0.389, 2.121, 9.243], [5.513, 7.601, 9.339], [9.401, 7.14, 5.774], [5.075, 1.674, 8.097], [7.734, 10.227, 19.488], [9.233, 10.191, 23.385], [2.577, 9.775, 19.037], [5.079, 5.264, 15.889], [5.733, 8.728, 21.992], [9.299, 6.196, 19.726], [2.233, 0.951, 21.805], [2.234, 3.476, 21.993], [7.484, 0.985, 23.761], [7.11, 8.544, 18.342], [0.2, 5.173, 16.155], [7.455, 7.544, 16.725], [7.482, 7.609, 22.281], [3.981, 6.236, 23.753], [6.218, 4.286, 18.252], [0.454, 3.99, 17.723], [2.233, 10.193, 23.386], [3.984, 9.043, 23.813], [9.231, 0.945, 21.802], [5.897, 0.909, 19.555], [7.494, 2.248, 20.084], [6.483, 5.224, 13.206], [0.468, 2.228, 20.188], [7.419, 7.4, 20.039], [4.353, 4.18, 17.344], [3.983, 0.985, 23.756], [2.233, 8.726, 21.994], [9.426, 7.705, 18.338], [5.734, 6.202, 21.8], [2.417, 6.026, 19.546], [3.983, 2.36, 22.286], [9.233, 3.471, 21.997], [5.733, 4.945, 23.382], [7.48, 3.795, 23.811], [3.982, 7.612, 22.283], [9.338, 0.97, 19.586], [7.482, 9.043, 23.808], [3.806, 8.758, 17.675], [2.81, 10.236, 16.571], [0.484, 3.792, 23.811], [8.92, 5.103, 17.98], [5.734, 10.194, 23.385], [9.235, 8.722, 21.993], [0.48, 6.233, 23.761], [0.712, 8.805, 18.742], [3.945, 7.229, 20.232], [9.236, 6.195, 21.8], [2.096, 1.079, 19.72], [2.227, 6.2, 21.803], [3.984, 3.795, 23.811], [7.253, 2.063, 15.059], [9.139, 6.594, 16.422], [0.482, 7.606, 22.287], [0.913, 6.941, 13.301], [5.715, 5.966, 19.71], [2.203, 7.462, 18.045], [0.484, 9.042, 23.813], [7.482, 6.236, 23.753], [7.682, 4.892, 20.139], [2.233, 4.944, 23.384], [7.482, 2.358, 22.287], [0.586, 7.394, 20.205], [0.538, 5.001, 19.448], [0.483, 2.357, 22.285], [5.733, 3.477, 21.991], [10.251, 10.397, 17.746], [4.014, 1.753, 19.985], [0.362, 10.204, 20.112], [5.736, 0.951, 21.804], [9.233, 4.943, 23.385], [0.481, 0.983, 23.757], [5.451, 10.178, 15.852], [10.149, 8.323, 15.84], [2.411, 4.779, 17.606], [8.335, 3.674, 14.022], [4.023, 2.437, 16.54], [6.702, 0.926, 16.167], [9.172, 2.65, 18.22], [5.358, 9.715, 18.638], [6.231, 7.623, 14.359], [5.057, 8.834, 14.768], [2.039, 3.777, 12.241], [7.914, 5.492, 15.255], [1.62, 2.086, 17.806], [9.107, 7.099, 11.924], [2.095, 6.464, 15.041], [3.843, 8.026, 15.728], [7.79, 3.68, 18.814], [4.067, 4.801, 19.428], [6.335, 1.619, 17.753], [9.62, 9.953, 16.144], [2.618, 1.426, 16.444], [7.924, 10.144, 16.591], [6.254, 5.949, 14.808]]}, "structure_after_r2SCAN": {"cell_angstrom": [10.5, 10.5, 29.0], "elements": "O Si O O O O O O O O O O O Si Si Si O O Si Si O O O O Si Si O Si Si O Si O Si O O O O Si O Si Si O O O Si O O O O O Si O O O O O O O Si O Si O Si O O Si Si Si Si O O O O Hf O O O Hf O O O Hf O O Hf O O Hf Hf O O Hf O O O O Hf O O O O Hf Hf O Hf O Hf Hf O Hf O O O Hf O O Hf O O Hf O O O Hf Hf O Hf O O O O Hf Hf O O Hf O O O O O Hf O O O O Ca O Ge O O O Ge O O O O Ca O Ge O O Ge Ge O Ge", "tags": "1001100011101111001100100000111001101100011111010110100111100001110011001211212221112211222111111221212222212112122211212211211122122112211122211111111111111111111111", "positions_angstrom": [[7.212, 9.003, 11.798], [8.002, 7.991, 6.073], [7.133, 3.147, 7.444], [8.001, 6.491, 9.449], [1.042, 6.577, 10.606], [8.863, 3.274, 5.536], [6.727, 7.056, 5.686], [1.797, 2.548, 8.523], [10.209, 5.034, 12.208], [4.787, 3.878, 12.151], [9.86, 9.652, 12.14], [3.029, 1.208, 6.609], [10.398, 0.974, 14.842], [5.888, 9.94, 11.904], [0.991, 1.66, 13.886], [3.482, 4.866, 12.277], [7.755, 9.486, 5.411], [6.931, 1.698, 5.187], [6.215, 4.554, 11.924], [0.214, 6.598, 12.054], [6.109, 5.636, 7.819], [7.339, 0.576, 7.547], [0.188, 3.197, 10.474], [2.779, 5.827, 8.425], [5.842, 5.8, 6.232], [6.678, 1.872, 8.314], [9.803, 2.257, 7.992], [6.895, 0.259, 5.989], [4.419, 8.801, 9.449], [2.318, 2.052, 14.689], [0.642, 3.766, 11.919], [10.271, 7.116, 8.204], [10.006, 3.238, 6.673], [2.999, 8.103, 9.755], [7.385, 3.404, 11.913], [5.298, 10.439, 5.991], [6.134, 5.276, 10.496], [7.517, 1.894, 11.36], [10.113, 4.796, 7.119], [2.876, 5.554, 6.825], [8.895, 7.682, 8.862], [7.229, 1.955, 9.791], [9.025, 1.475, 11.721], [4.928, 9.782, 10.631], [8.757, 8.669, 11.498], [1.15, 0.894, 12.463], [8.03, 8.326, 7.658], [3.507, 5.836, 10.957], [1.516, 6.285, 6.24], [6.104, 7.769, 18.047], [10.36, 0.542, 11.524], [4.183, 9.732, 8.157], [6.418, 0.956, 12.042], [0.881, 2.665, 6.024], [4.234, 6.1, 6.101], [9.061, 8.86, 9.919], [3.531, 5.612, 13.649], [4.986, 9.649, 13.215], [2.527, 6.554, 9.904], [3.01, 3.944, 6.631], [10.464, 6.344, 6.78], [6.355, 4.455, 5.417], [4.367, 0.51, 7.194], [10.721, 2.996, 13.337], [0.308, 0.708, 9.965], [6.407, 6.272, 9.268], [2.219, 2.569, 6.943], [7.271, 3.165, 5.831], [0.387, 2.166, 9.228], [5.556, 7.649, 9.323], [9.401, 7.14, 5.774], [5.075, 1.674, 8.097], [8.405, 10.776, 19.351], [9.932, 10.779, 23.229], [3.278, 10.289, 18.93], [5.633, 5.554, 15.835], [6.432, 9.316, 21.836], [9.98, 6.758, 19.575], [2.932, 1.539, 21.649], [2.933, 4.064, 21.837], [8.183, 1.573, 23.605], [7.772, 9.054, 18.178], [0.89, 5.629, 16.125], [8.114, 7.945, 16.592], [8.181, 8.197, 22.126], [4.68, 6.824, 23.597], [6.88, 4.755, 18.149], [1.129, 4.449, 17.68], [2.932, 10.781, 23.23], [4.683, 9.632, 23.657], [9.93, 1.533, 21.646], [6.567, 1.412, 19.435], [8.161, 2.793, 19.927], [6.767, 5.403, 13.182], [1.169, 2.802, 20.014], [8.117, 7.96, 19.892], [4.992, 4.446, 17.303], [4.682, 1.573, 23.6], [2.932, 9.314, 21.838], [10.128, 8.199, 18.144], [6.433, 6.79, 21.644], [3.105, 6.521, 19.436], [4.682, 2.948, 22.13], [9.932, 4.059, 21.841], [6.432, 5.533, 23.226], [8.179, 4.383, 23.656], [4.681, 8.2, 22.127], [10.013, 1.494, 19.426], [8.181, 9.631, 23.652], [4.475, 9.216, 17.608], [3.308, 10.578, 16.438], [1.183, 4.38, 23.656], [9.563, 5.605, 17.87], [6.433, 10.782, 23.229], [9.934, 9.31, 21.838], [1.179, 6.821, 23.606], [1.4, 9.328, 18.596], [4.629, 7.793, 20.062], [9.936, 6.783, 21.645], [2.778, 1.607, 19.564], [2.926, 6.788, 21.647], [4.683, 4.383, 23.655], [7.533, 2.219, 14.784], [9.744, 6.976, 16.22], [1.182, 8.194, 22.131], [0.973, 7.114, 13.316], [6.399, 6.488, 19.564], [2.848, 7.93, 17.956], [1.183, 9.63, 23.657], [8.182, 6.824, 23.597], [8.36, 5.445, 20.031], [2.932, 5.532, 23.229], [8.181, 2.946, 22.131], [1.24, 7.97, 20.073], [1.196, 5.559, 19.352], [1.182, 2.945, 22.13], [6.432, 4.066, 21.835], [10.812, 10.837, 17.606], [4.694, 2.33, 19.802], [1.068, 10.773, 19.942], [6.435, 1.54, 21.648], [9.932, 5.531, 23.229], [1.18, 1.571, 23.601], [5.958, 10.324, 15.894], [10.714, 8.736, 15.643], [3.092, 5.121, 17.621], [8.644, 3.87, 13.858], [4.507, 2.797, 16.331], [7.115, 1.224, 16.064], [9.818, 3.158, 18.078], [6.025, 10.202, 18.597], [6.733, 7.888, 14.295], [5.505, 9.031, 14.742], [2.217, 3.874, 11.99], [8.49, 5.774, 15.107], [2.178, 2.477, 17.622], [9.191, 7.207, 11.934], [2.471, 6.949, 14.92], [4.321, 8.267, 15.731], [8.474, 4.233, 18.709], [4.769, 5.321, 19.36], [6.804, 2.093, 17.568], [10.114, 10.303, 16.076], [3.112, 1.769, 16.234], [8.425, 10.544, 16.562], [6.812, 6.22, 14.758]]}, "run_times": ["melt and quench of 2 cells with the learned potential PET-MAD, 64 runs (166 atoms): 2,285 to 4,811 s each on 4 vCPUs (AMD EPYC, Intel Xeon).", "r²SCAN relaxation, 128 runs (166 atoms): 95 to 694 s each on 16 vCPUs (AMD EPYC, Intel Xeon).", "HSE06 single point, 4 runs (166 atoms): 393 to 558 s each on 16 vCPUs (AMD EPYC)."]}